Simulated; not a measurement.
{"formula": "SrScSi4N7", "space_group": "P6_3mc", "property": "Raman spectrum", "method": {"name": "harmonic modes at Γ, from force constants, Born charges and Raman tensors by perturbation theory in r²SCAN, with Placzek's formula for a powder's areas at 532 nm and 300 K, off resonance", "program": "The DFT code, with our own scripts for the modes, their symmetries and their areas", "known_error": "In our tests on 40 insulators, half of 110 measured Raman lines were met within 1.4%, and nine in ten within 7%; the line of largest area was the one that is measured strongest in 8 of 10 crystals (whose spectra we took from memory), and no efficiency was set against a measured one."}, "notes": ["Strongest means of largest area. Widths aren't calculated, and a narrow line may stand taller.", "Only a few kinds of bond are examined in naming a mode's motion, so it may also stretch others.", "The remaining notes are on the crystal's structure and ground state.", "The gap in r²SCAN is typically 20 to 30% too narrow, by our tests."], "caution": "Some of these results are doubtful; see the notes after them.", "structure": {"cell": {"a": 5.898, "c": 9.603}, "sites": [["Sr", "2b", "1/3", "2/3", 0], ["Sc", "2b", "1/3", "2/3", 0.3727], ["Si", "2a", 0, 0, 0.4463], ["Si", "6c", 0.1737, 0.8263, 0.6826], ["N", "2a", 0, 0, 0.2546], ["N", "6c", 0.1572, 0.8428, 0.5051], ["N", "6c", 0.4921, 0.5079, 0.7393]], "relaxed_in": "r²SCAN", "starting_structure": "a calculated one from the Materials Cloud three-dimensional crystals database, as copied in the data set Massive Atomic Diversity"}, "values": {"lines_allowed_by_symmetry": 34, "strongest_line_cm-1": 826, "strongest_line_percent_of_area": 20, "strongest_line_efficiency_1e-9_per_cm_per_sr": 47, "total_efficiency_1e-9_per_cm_per_sr": 230, "lines": [{"frequency_cm-1": 106, "symmetry": "E2", "area_percent_of_strongest": 6, "kinetic_energy_and_motion": "Sr 96%"}, {"frequency_cm-1": 127, "symmetry": "E1", "area_percent_of_strongest": 2, "kinetic_energy_and_motion": "Sr 73%"}, {"frequency_cm-1": 133, "symmetry": "A1", "area_percent_of_strongest": 3, "kinetic_energy_and_motion": "Sr 74%"}, {"frequency_cm-1": 155, "symmetry": "E2", "area_percent_of_strongest": 5, "kinetic_energy_and_motion": "N 48%, Si 36%, Sc 15%"}, {"frequency_cm-1": 210, "symmetry": "E2", "area_percent_of_strongest": 48, "kinetic_energy_and_motion": "Sc 34%, N 34%, Si 30%"}, {"frequency_cm-1": 221, "symmetry": "E1", "area_percent_of_strongest": 30, "kinetic_energy_and_motion": "N 83%"}, {"frequency_cm-1": 271, "symmetry": "E1", "area_percent_of_strongest": "<1", "kinetic_energy_and_motion": "Sc 71%"}, {"frequency_cm-1": 279, "symmetry": "E2", "area_percent_of_strongest": 6, "kinetic_energy_and_motion": "N 49%, Si 48%"}, {"frequency_cm-1": 301, "symmetry": "A1", "area_percent_of_strongest": 2, "kinetic_energy_and_motion": "Sc 80%"}, {"frequency_cm-1": 306, "symmetry": "E2", "area_percent_of_strongest": 7, "kinetic_energy_and_motion": "N 38%, Sc 33%, Si 28%"}, {"frequency_cm-1": 355, "symmetry": "E1", "area_percent_of_strongest": 10, "kinetic_energy_and_motion": "Si 75%, N 25%"}, {"frequency_cm-1": 400, "symmetry": "E2", "area_percent_of_strongest": 10, "kinetic_energy_and_motion": "N 60%, Si 40%"}, {"frequency_cm-1": 410, "symmetry": "E1", "area_percent_of_strongest": 10, "kinetic_energy_and_motion": "N 63%, Si 32%"}, {"frequency_cm-1": 444, "symmetry": "E1", "area_percent_of_strongest": 10, "kinetic_energy_and_motion": "N 51%, Si 47%"}, {"frequency_cm-1": 451, "symmetry": "A1", "area_percent_of_strongest": 3, "kinetic_energy_and_motion": "N 69%, Si 30%"}, {"frequency_cm-1": 482, "symmetry": "E2", "area_percent_of_strongest": 22, "kinetic_energy_and_motion": "N 47%, Si 42%"}, {"frequency_cm-1": 532, "symmetry": "E2", "area_percent_of_strongest": 7, "kinetic_energy_and_motion": "N 65%, Si 34%"}, {"frequency_cm-1": 532, "symmetry": "E1", "area_percent_of_strongest": 15, "kinetic_energy_and_motion": "N 59%, Si 38%"}, {"frequency_cm-1": 593, "symmetry": "A1", "area_percent_of_strongest": 36, "kinetic_energy_and_motion": "Si 71%, N 26%"}, {"frequency_cm-1": 601, "symmetry": "E2", "area_percent_of_strongest": 1, "kinetic_energy_and_motion": "N 89%; stretches Si–N"}, {"frequency_cm-1": 627, "symmetry": "E1", "area_percent_of_strongest": 1, "kinetic_energy_and_motion": "N 86%; stretches Si–N"}, {"frequency_cm-1": 631, "symmetry": "A1", "area_percent_of_strongest": 5, "kinetic_energy_and_motion": "Si 79%, N 20%"}, {"frequency_cm-1": 713, "symmetry": "A1", "area_percent_of_strongest": 19, "kinetic_energy_and_motion": "N 81%, Si 19%; stretches Si–N"}, {"frequency_cm-1": 746, "symmetry": "E1", "area_percent_of_strongest": 70, "kinetic_energy_and_motion": "N 72%, Si 28%; stretches Si–N"}, {"frequency_cm-1": 770, "symmetry": "E2", "area_percent_of_strongest": 1, "kinetic_energy_and_motion": "N 62%, Si 38%; stretches Si–N"}, {"frequency_cm-1": 802, "symmetry": "A1", "area_percent_of_strongest": "<1", "kinetic_energy_and_motion": "N 74%, Si 26%; stretches Si–N"}, {"frequency_cm-1": 812, "symmetry": "E1", "area_percent_of_strongest": 3, "kinetic_energy_and_motion": "Si 50%, N 50%; stretches Si–N"}, {"frequency_cm-1": 814, "symmetry": "E2", "area_percent_of_strongest": 43, "kinetic_energy_and_motion": "Si 51%, N 49%; stretches Si–N"}, {"frequency_cm-1": 826, "symmetry": "A1", "area_percent_of_strongest": 100, "kinetic_energy_and_motion": "N 94%; stretches Si–N"}, {"frequency_cm-1": 902, "symmetry": "E2", "area_percent_of_strongest": "<1", "kinetic_energy_and_motion": "N 78%, Si 22%; stretches Si–N"}, {"frequency_cm-1": 919, "symmetry": "E1", "area_percent_of_strongest": 3, "kinetic_energy_and_motion": "N 80%, Si 20%; stretches Si–N"}, {"frequency_cm-1": 949, "symmetry": "E2", "area_percent_of_strongest": 2, "kinetic_energy_and_motion": "N 80%, Si 20%; stretches Si–N"}, {"frequency_cm-1": 949, "symmetry": "E1", "area_percent_of_strongest": 12, "kinetic_energy_and_motion": "N 76%, Si 24%; stretches Si–N"}, {"frequency_cm-1": 983, "symmetry": "A1", "area_percent_of_strongest": 7, "kinetic_energy_and_motion": "N 86%; stretches Si–N"}], "optical_modes_by_where_symmetry_allows_them": {"Raman": "13E2", "Raman and infrared": "9A1 + 12E1", "neither Raman nor infrared": "3A2 + 10B1 + 3B2"}, "mean_electronic_permittivity": 4.91}, "ground_state": {"method": "r²SCAN", "program": "dft", "energy_above_hull_meV_per_atom": 0, "magnetic_order": "none"}, "notes_on_the_results": {"notes": ["The line at 746 cm⁻¹ is 70% as strong as the strongest, so the calculation's error could make them change places.", "In the vibration at 826 cm⁻¹, with the largest move of an atom taken as 0.1 Å, the first-order changes of length include −0.07 to +0.12 Å for Si–N (1.70 to 1.90 Å long, and changing most at 1.84) and +0.08 to +0.10 Å for Sc–N (2.20 Å long).", "For the three strongest lines, the sites with at least 15% of the kinetic energy are: N2 (47%) and N3 (33%) in the A1 line at 826 cm⁻¹; N2 (53%), N3 (19%) and Si2 (16%) in the E1 line at 746 cm⁻¹; Sc (34%), N2 (32%) and Si1 (19%) in the E2 line at 210 cm⁻¹. An element's sites are numbered in the structure's order.", "Polar modes are given at their transverse frequencies, with only the Raman area that is scattered within about 15 cm⁻¹ of those. Their longitudinal and oblique waves scatter at other frequencies, up to 1064 cm⁻¹, and are left out of the lines, the total and the shares.", "A separate calculation of its harmonic spectrum, by frozen waves, found no imaginary mode at its own wavevectors."]}, "run_times": {"this_property": ["r²SCAN DFPT Γ-point phonons, permittivity and Born charges with their ground state (26 atoms, 48 k-points, further k-points of its own for the field's response): 65 s on 16 vCPUs (AMD EPYC).", "r²SCAN DFPT Raman tensors and χ⁽²⁾ with their ground state (26 atoms, 18 k-points, 48-point k-mesh for the density and further k-points of its own for the field's response): 2.0 min on 16 vCPUs (AMD EPYC).", "Together these used 50 vCPU-minutes."]}}